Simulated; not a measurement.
{"formula": "Sm3TaO7", "space_group": "Cmcm", "property": "dielectric response", "method": {"name": "r²SCAN perturbation theory, at 0 K", "program": "our DFT code", "known_error": "In our tests against measurements, in r²SCAN, electronic permittivities under 5, in transition metals' compounds, were typically 10% off (4 crystals); in oxides with 4f in the core, three electronic ones were within 7%."}, "notes": ["The indices and the reflectance, at normal incidence, hold well below the gap and above the vibrations, and the polarisability is by Clausius and Mossotti's relation. A single permittivity is a mean over directions, and the single index and the reflectance follow from the mean electronic permittivity. The principal indices are listed lowest first, and the birefringence is their spread.", "Tensors have x along a and y in the plane of a and b, and a Born tensor is that of the atom at its site's listed position, with a row for each direction of the field. An element's sites are numbered in the structure's order.", "The listed frequencies are harmonic, at Γ and transverse, with each degenerate set given once, and a negative one is imaginary. Stability away from Γ wasn't calculated.", "The values leave out spin–orbit coupling.", "The remaining notes are on the crystal's structure and ground state.", "A measured crystal that otherwise matches it is reported with a distortion to a lower symmetry, which the calculated one lacks.", "Sm is calculated as trivalent, with its 4f electrons held in the core, so their moment and levels are left out. Its PAW file is pslibrary's, regenerated with an added f projector that was set by agreement with VASP.", "Sm's empty 4f level may really lie below the conduction band, and narrow the gap.", "The gap in r²SCAN is usually too narrow, unless a real 4f level lies inside it.", "With spin–orbit coupling a gap in r²SCAN is usually too narrow, so it needn't be nearer the real one than the gap without.", "The ground state's values with spin–orbit coupling are our DFT code's without it, plus the changes that VASP finds in r²SCAN, since our DFT code can't add it with our PAW files that hold 4f electrons in the core."], "caution": "The crystal's structure or ground state is in some doubt; see the notes after the results.", "structure": {"cell": {"a": 7.55, "b": 10.714, "c": 7.607}, "sites": [["Sm", "4a", 0, 0, 0], ["Sm", "8g", 0.2325, 0.2681, 0.25], ["Ta", "4b", 0, 0.5, 0], ["O", "4c", 0, 0.1355, 0.25], ["O", "4c", 0, 0.4393, 0.25], ["O", "4c", 0, 0.8705, 0.25], ["O", "16h", 0.1932, 0.3771, 0.5305]], "relaxed_in": "r²SCAN", "starting_structure": "a calculated one from the Materials Project"}, "values": {"static_permittivity": null, "electronic_permittivity": 4.37, "ionic_permittivity": null, "refractive_index": 2.09, "principal_refractive_indices": [2.067, 2.099, 2.105], "birefringence": 0.038, "reflectance_below_the_gap": 0.125, "electronic_polarisability_Å3_per_formula_unit": 19.4, "static_permittivity_tensor": null, "electronic_permittivity_tensor": [[4.43, 0, 0], [0, 4.41, 0], [0, 0, 4.27]], "born_charges_e": [{"site": "Sm1", "mean": 4.06, "tensor": [[4.01, 0, 0], [0, 3.64, 0.07], [0, 0.03, 4.54]]}, {"site": "Sm2", "mean": 4.1, "tensor": [[3.95, 0.03, 0], [0.29, 4.46, 0], [0, 0, 3.88]]}, {"site": "Ta", "mean": 6.88, "tensor": [[7.37, 0, 0], [0, 6.7, -0.48], [0, -1.12, 6.57]]}, {"site": "O1", "mean": -2.78, "tensor": [[-2.91, 0, 0], [0, -2.93, 0], [0, 0, -2.5]]}, {"site": "O2", "mean": -2.79, "tensor": [[-1.6, 0, 0], [0, -2.07, 0], [0, 0, -4.71]]}, {"site": "O3", "mean": -2.73, "tensor": [[-3.01, 0, 0], [0, -2.55, 0], [0, 0, -2.63]]}, {"site": "O4", "mean": -2.71, "tensor": [[-2.94, 1.13, -0.16], [1.1, -2.93, 0.19], [-0.27, 0.3, -2.26]]}], "infrared_active_frequencies_cm-1": [-40, 78, 79, 91, 91, 126, 142, 151, 163, 185, 194, 197, 212, 251, 255, 263, 293, 299, 315, 333, 342, 352, 395, 453, 470, 477, 492, 569, 595, 629], "permittivity_that_each_adds": null, "other_optical_frequencies_cm-1": [-56, 84, 98, 125, 132, 135, 143, 181, 182, 183, 188, 245, 279, 281, 314, 332, 338, 360, 383, 390, 394, 410, 433, 470, 474, 502, 535, 538, 604, 641, 677, 761, 853], "highest_polar_longitudinal_frequency_cm-1": 699}, "ground_state": {"method": "r²SCAN", "program": "our DFT code", "energy_above_hull_meV_per_atom": 0, "magnetic_order_without_4f_moments": "none"}, "notes_on_the_results": {"notes": ["The static permittivity is too unsure to count as a result. A vibration at Γ is imaginary, at 56i cm⁻¹, so in r²SCAN the crystal would distort, unless zero-point motion or heat holds it. The ions' response holds only at a minimum. Moving the atoms along the vibration at 56i cm⁻¹ would lower the space group to C222_1. From the electrons and the real vibrations alone, the static permittivity would be 29.2 along a, 23.1 along b and 26.1 along c, with a mean of 26.1. That leaves out a polar vibration that came out imaginary or at zero, so a real crystal's value may be far higher for a field along that vibration's dipole.", "The lowest optical vibration's kinetic energy is 90% Sm and 10% O, and the highest one's 100% O.", "By site, the lowest vibration's kinetic energy is 83% Sm1 and 10% O4.", "The structure's symmetry forbids piezoelectricity.", "The remaining notes are on the crystal's structure and ground state.", "The ground state's band edges weren't searched for again with spin–orbit coupling, so its gap with that may be too wide."]}, "run_times": {"this_property": ["Our DFT code, r²SCAN DFPT Γ-point phonons, permittivity and Born charges with their ground state (22 atoms, 36 k-points, 144-point k-mesh for the field's response in a reduced basis): 5.5 min on 16 vCPUs (AMD EPYC)."]}}